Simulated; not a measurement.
{"formula": "BaMgAu5Si2", "space_group": "P4/mmm", "property": "Mössbauer parameters", "of": {"nucleus": "197Au"}, "method": {"name": "r²SCAN", "program": "dft", "known_error": "Those of linear gold(I) were 11 to 38% too small, and those of square-planar gold(III) up to 1.9 mm/s off, most of all where the measured one is near zero."}, "notes": ["Spin–orbit coupling is left out, which can move the gradients at and beside Au. In our tests it moved some heavy elements' by next to nothing, and Bi's in Bi₂Se₃ by over half.", "The line was fitted to shifts from −1.47 to +2.45 mm/s, so one outside that range may be further off."], "values": {"sites": {"Au1": {"isomer_shift_mm_per_s": null, "quadrupole_splitting_mm_per_s": -7.28, "Vzz_1e21_V_per_m2": -68.6, "asymmetry": 0, "Vzz_axis": "along c (towards a neighbouring Si)"}, "Au2": {"isomer_shift_mm_per_s": null, "quadrupole_splitting_mm_per_s": -3.13, "Vzz_1e21_V_per_m2": -29.4, "asymmetry": 0.15, "Vzz_axis": "at right angles to c"}}}, "structure": {"cell": {"a": 4.675, "c": 9.27}, "sites": [["Ba", "1a", 0, 0, 0], ["Mg", "1b", 0, 0, 0.5], ["Au", "1c", 0.5, 0.5, 0], ["Au", "4i", 0, 0.5, 0.3345], ["Si", "2h", 0.5, 0.5, 0.2584]], "relaxed_in": "r²SCAN", "starting_structure": "a calculated one from the Alexandria database"}, "ground_state": {"method": "r²SCAN", "program": "dft", "energy_above_hull_meV_per_atom": 76, "magnetic_order": "none"}, "notes_on_the_results": {"notes": ["The parameters are for atoms at rest. Velocities are for the γ ray of 77.3 keV. The splitting has the sign of eQVzz, for the ground level's tabulated quadrupole moment Q of +547 mb (Stone, IAEA, INDC(NDS)-0833, 2021). A site's number counts its element's sites in the structure's order.", "At Au1 the isomer shift comes out as +7.57 mm/s.", "At Au2 the isomer shift comes out as +4.35 mm/s.", "By Löwdin's projections in the DFT code, Au1's d orbitals hold 9.62 electrons, and dxy + dx²−y² − (dxz + dyz)/2 − dz² is +0.14, with z along the axis of Vzz; Au2's d orbitals hold 9.70 electrons, and dxy + dx²−y² − (dxz + dyz)/2 − dz² is +0.13, with z along the axis of Vzz. These counts move charge from anions to cations, so they compare only between sites with like neighbours, and to about 0.03 electron. A positive imbalance makes Vzz more positive, but uneven p orbitals, which aren't counted, often outweigh it.", "The isomer shift is against a source in Pt, from the density at the nucleus by a straight line that is fitted to the measured shifts of 12 sites. It misses those by nearly a fifth of their range, so the shift isn't given as a value."]}, "run_times": {"this_property": ["r²SCAN single point with electric field gradients (9 atoms, 1,960 k-points): 90 s on 4 vCPUs (Intel Xeon).", "r²SCAN single point with electric field gradients on a coarser k-mesh as a check (9 atoms, 968 k-points): 70 s on 4 vCPUs (Intel Xeon).", "r²SCAN single point (9 atoms, 432 k-points): 25 s on 4 vCPUs (AMD EPYC).", "Together these used 12 vCPU-minutes."]}}